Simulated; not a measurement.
{"formula": "ZnMn3(P2O7)2", "space_group": "P2_1/c", "property": "refractive index and optical absorption", "method": {"name": "r²SCAN+U by independent particles, moved to HSE06's gap, without excitons, local fields, phonons or spin–orbit coupling", "program": "dft", "known_error": "We have no test on magnets, and in our tests on 54 other crystals with direct gaps over 1.2 eV, it missed the refractive index measured below the gap by 3% on average."}, "notes": ["In a magnet one shift for all transitions is crude, and those within an ion's own shell, which colour many such crystals, are missing.", "The onsets share the error of HSE06's gap. We have no test on such salts of divalent manganese, and in our tests on ten ionic halides without moments, to which it gave 4 to 6 eV, HSE06 was 1.1 to 2.6 eV narrower than the measured band gap.", "The remaining notes are on the crystal's structure and ground state.", "In our tests on oxides of divalent Mn or Ni, the gap in r²SCAN with a U was mostly too narrow, by up to 1.8 eV.", "r²SCAN+U can choose the wrong magnetic order, or give one to a crystal that really has none."], "caution": "The crystal's structure or ground state is in some doubt; see the notes after the results.", "structure": {"cell": {"a": 7.498, "b": 7.337, "c": 9.896, "beta": 114.27}, "sites": [["Zn", "2a", 0, 0, 0], ["Mn", "2b", 0.5, 0, 0], ["Mn", "4e", 0.3099, 0.1196, 0.4748], ["P", "4e", 0.0925, 0.1036, 0.6946], ["P", "4e", 0.3521, 0.706, 0.1808], ["O", "4e", 0.114, 0.5666, 0.8272], ["O", "4e", 0.1245, 0.2518, 0.5988], ["O", "4e", 0.1607, 0.5836, 0.1453], ["O", "4e", 0.2259, 0.1272, 0.8602], ["O", "4e", 0.277, 0.6156, 0.5978], ["O", "4e", 0.4706, 0.601, 0.1132], ["O", "4e", 0.4572, 0.7172, 0.3483]], "relaxed_in": "r²SCAN+U (U = 1.7 eV on Mn)", "starting_structure": "a calculated one from the Materials Project"}, "values": {"refractive_index_at_long_wavelengths": 1.71, "electronic_permittivity": 2.93, "refractive_index_at_589_nm": 1.73, "birefringence_at_long_wavelengths": 0.008, "birefringence_at_589_nm": 0.009, "abbe_number": 62, "onset_of_direct_absorption_at_1_per_μm_eV": 5.39, "onset_above_band_gap_eV": 0.92, "onset_of_direct_absorption_at_10_per_μm_eV": 7.08, "direct_absorption_at_589_nm_per_μm": 0, "efficiency_of_an_ideal_solar_cell_0.5_μm_thick_by_direct_absorption_percent": 0.0}, "ground_state": {"method": "r²SCAN+U", "program": "dft", "energy_above_hull_meV_per_atom": 60, "magnetic_order": "ferrimagnetic", "kind_of_order_is_decided_in_this_method": false}, "notes_on_the_results": {"notes": ["Every transition is moved up by 1.10 eV, which makes the least direct gap 4.51 eV, as in HSE06. The band gap in HSE06 is 4.48 eV, and without phonons nothing is absorbed between the two.", "The transition across r²SCAN+U's least direct gap, at Γ, is weak: its Kane energy 2|p|²/m is 0.01 eV, as a mean over polarisations. That is summed over the 4 transitions within about 0.03 eV of the lowest. The first transition at that point whose mean Kane energy is 1 eV or more lies 2.61 eV higher.", "Direct absorption that is under 1 per μm, but can still matter in a thick piece, begins at the least direct gap of 4.51 eV.", "Some polarisation reaches 1 per μm at 5.31 eV, and at 5.83 eV all of them do, a spread of 0.52 eV. The first polarisation lies along b and the last at 13° from a, 90° apart. In between, the strongest absorption falls back to 1.6 per μm, at 5.71 eV.", "The remaining notes are on the crystal's structure and ground state.", "The magnetic order is undecided, since the lowest states are too close to rank with confidence."]}, "run_times": {"this_property": ["HSE06 single point with band energies (44 atoms, 12 k-points, bands at 6 k-points, spin-polarised): 71 s on 16 vCPUs (AMD EPYC).", "r²SCAN+U single point with independent-particle optics (44 atoms, 100 k-points, 311 bands, k·p interpolation between the k-points, spin-polarised): 2.6 min on 16 vCPUs (AMD EPYC).", "r²SCAN+U single point with independent-particle optics (44 atoms, 100 k-points, 1 k-point for the optics, 94 empty bands, spin-polarised): 2.1 min on 16 vCPUs (AMD EPYC).", "Together these used 95 vCPU-minutes."]}}